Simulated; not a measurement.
{"formula": "K2CuSi4O10", "space_group": "P2_1/m", "property": "effective masses", "method": {"name": "r²SCAN without spin–orbit coupling or phonons, as the bare bands' conductivity masses, averaged over each edge's carriers at 300 K", "program": "The DFT code and BoltzTraP2 26.3.1"}, "notes": ["A carrier's mass is the harmonic mean over directions.", "The distance to the next band is the least at one k-point, among the states within 0.1 eV of the edge.", "The moments are held in their order, which a real crystal may have lost at 300 K. Another order, even of nearly the same energy, can halve or double a heavy mass.", "Values are capped at 50 mₑ. A heavier mass is only rough, and the interpolation's noise can make it far too light.", "Coordinates of k are in the reciprocal axes of the conventional cell.", "The remaining notes are on the crystal's structure and ground state.", "r²SCAN can choose the wrong magnetic order, or give one to a crystal that really has none."], "caution": "Some of these results are doubtful; see the notes after them.", "structure": {"cell": {"a": 11.042, "b": 8.249, "c": 11.295, "beta": 110.99}, "sites": [["K", "2e", 0.0226, 0.25, 0.4567], ["K", "2e", 0.4175, 0.25, 0.4129], ["K", "2e", 0.5366, 0.25, 0.0298], ["K", "2e", 0.9432, 0.25, 0.058], ["Cu", "4f", 0.2111, 0.5042, 0.7867], ["Si", "4f", 0.0963, 0.5561, 0.2616], ["Si", "4f", 0.2472, 0.059, 0.0875], ["Si", "4f", 0.2728, 0.5579, 0.5359], ["Si", "4f", 0.4866, 0.0655, 0.7507], ["O", "2e", 0.2062, 0.25, 0.0638], ["O", "2e", 0.5439, 0.25, 0.7681], ["O", "2e", 0.6909, 0.25, 0.4616], ["O", "2e", 0.9217, 0.25, 0.7264], ["O", "4f", 0.0298, 0.5429, 0.7504], ["O", "4f", 0.1403, 0.523, 0.1398], ["O", "4f", 0.1751, 0.5139, 0.605], ["O", "4f", 0.2188, 0.0031, 0.3881], ["O", "4f", 0.2501, 0.5341, 0.9668], ["O", "4f", 0.388, 0.0561, 0.2048], ["O", "4f", 0.3944, 0.0308, 0.8276], ["O", "4f", 0.4146, 0.0328, 0.5977]], "relaxed_in": "r²SCAN", "starting_structure": "a measured one from the Crystallography Open Database"}, "values": {"electron_mass_mₑ": "over 50", "electron_masses_by_direction_mₑ": {"along c": "over 50", "normal to the bc plane": "over 50", "along b": "over 50"}, "electron_density_of_states_mass_mₑ": 26, "effective_density_of_conduction_states_at_300_K_per_cm3": 3.3e+21, "conduction_bottom_at": "Γ", "distance_to_the_next_conduction_band_of_its_spin_eV": 0.0, "hole_mass_mₑ": "over 50", "hole_masses_by_direction_mₑ": {"at 10° from c": "over 50", "at 10° from the normal to the bc plane": "over 50", "along b": "over 50"}, "hole_density_of_states_mass_mₑ": 19, "effective_density_of_valence_states_at_300_K_per_cm3": 2e+21, "valence_top_at": "zone-boundary point k = (0.5, 0, −0.5)", "distance_to_the_next_valence_band_of_its_spin_eV": 0.0}, "ground_state": {"method": "r²SCAN", "program": "dft", "energy_above_hull_meV_per_atom": 0, "magnetic_order": "antiferromagnetic", "kind_of_order_is_decided_in_this_method": false}, "notes_on_the_results": {"notes": ["The conduction band comes within 0.02 eV of its bottom at the zone-boundary point k = (0.5, 0, −0.5) too.", "Electrons, whose edge lies at Γ: 160 mₑ along c, 830 normal to the bc plane and 3100 along b, with a harmonic mean of 380. Their band comes within 0.02 eV of that edge at the zone-boundary point k = (0.5, 0, −0.5), where the gap counts as direct. Their density-of-states mass, with all bands and valleys, is 25.7 mₑ. Two bands of one spin meet at the edge, to within 5 meV.", "Holes, whose edge lies at the zone-boundary point k = (0.5, 0, −0.5): 99 mₑ at 10° from c, 220 at 10° from the normal to the bc plane and 330 along b, with a harmonic mean of 170. Their density-of-states mass, with all bands and valleys, is 18.5 mₑ. At the edge's own wavevector, the next band of its spin lies 0.03 eV lower. Among the states within 0.1 eV of the edge, that vertical distance falls to zero.", "The gap of these bands, 2.17 eV, is well under HSE06's, 4.64, but HSE06 can overstate the gaps of such compounds, so either may be the nearer.", "The remaining notes are on the crystal's structure and ground state.", "The magnetic order is undecided, since the lowest states are too close to rank with confidence.", "The gap depends on the order: in r²SCAN and on the same k-points, another state, with a net moment of 0.5 μB per formula unit, has a gap that is 0.10 eV narrower.", "Without a U, the gap in r²SCAN of a compound with moments on an open d shell can be several times too narrow."], "on_the_method": {"known_error": "We have no test on magnets or on bands as narrow as its electrons' and holes', whose masses depend strongly on the functional, and whose real carriers often hop as small polarons."}}, "run_times": {"this_property": ["r²SCAN single point with band energies, 6 runs (68 atoms, 48 k-points, spin-polarised): from 2.3 min (bands at 22 k-points) to 9.6 min (bands at 160 k-points) on 16 vCPUs (AMD EPYC), summing to 39 min.", "BoltzTraP2, band interpolation and Boltzmann transport (68 atoms, 8 bands, 22 irreducible k-points): 3 s on 4 vCPUs (AMD EPYC).", "Together these used 10 vCPU-hours."]}}